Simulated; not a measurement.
{"formula": "BaZnGa2Sn", "space_group": "Imm2", "property": "Bader charges", "method": {"name": "r²SCAN, with Bader's analysis of the density", "program": "our DFT code", "known_error": "In our tests on over 100 crystals, our DFT code's and VASP's mean charges of an element differed by 0.01 e in the median, and by about 0.3 e at most, in perchlorates, where our DFT code's match a calculation with all the electrons."}, "notes": ["Sites are numbered by element in the order of the structure's list, and are given only where an element's atoms differ by 0.05 e or more.", "A Bader charge is not an oxidation state: in a salt it's usually smaller, and in an alloy it also counts how the atoms share the space.", "Our own script averages the atoms' charges, and gives any maximum of the density on a bond between two like atoms of a non-metal or metalloid to those atoms.", "Electrons between the atoms, as in an electride, count as an atom's unless the density has a maximum there.", "The values leave out spin–orbit coupling."], "values": {"mean_charges_e": {"Ba": 1.23, "Zn": -0.2, "Ga": -0.33, "Sn": -0.36}, "charges_of_unlike_sites_e": {"Ga1": -0.37, "Ga2": -0.3}, "mean_basin_volumes_Å3": {"Ba": 26.9, "Zn": 19.5, "Ga": 22.9, "Sn": 28.1}}, "structure": {"cell": {"a": 4.655, "b": 4.647, "c": 11.119}, "sites": [["Ba", "2a", 0, 0, 0], ["Zn", "2a", 0, 0, 0.3821], ["Ga", "2a", 0, 0, 0.6111], ["Ga", "2b", 0, 0.5, 0.2515], ["Sn", "2b", 0, 0.5, 0.7513]], "relaxed_in": "r²SCAN", "starting_structure": "a calculated one from the Alexandria database"}, "ground_state": {"method": "r²SCAN", "program": "our DFT code", "energy_above_hull_meV_per_atom": 37, "magnetic_order": "none"}, "run_times": {"this_property": ["Our DFT code, r²SCAN single point with Bader charges (5 atoms, 864 k-points): 34 s on 4 vCPUs (AMD EPYC)."]}}